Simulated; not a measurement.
{"formula": "CsGdMgSe3", "space_group": "Cmcm", "property": "relaxed structure and formation energy", "method": {"name": "r²SCAN+rVV10", "program": "dft"}, "notes": ["A learned potential took the relaxation's first steps, and DFT finished it. No distortion of lower symmetry was looked for, except any that an order of spins or orbitals brings, so the crystal may be unstable against one.", "The hull is built from a list of measured and predicted phases of these elements, in the same method. Most of those were relaxed by a learned potential and then loosely by DFT, which in a few left the potential's cell as it was.", "A label such as Se1 counts that element's sites, in the structure's order.", "The formation energy is relative to bcc Cs, ferromagnetic hcp Gd, hcp Mg and trigonal Se.", "Our list of phases has no other structure of this formula, so none was compared.", "Its gap is called direct or indirect in the zone of the magnetic cell, which is twice as large as the crystal's primitive cell and folds its bands.", "The gap in r²SCAN+rVV10 is typically 20 to 30% too narrow, by our tests.", "r²SCAN+rVV10 can choose the wrong magnetic order, or give one to a crystal that really has none."], "values": {"formation_energy_eV_per_atom": -1.819, "energy_above_hull_meV_per_atom": 14, "cohesive_energy_eV_per_atom": 4.32, "band_gap_eV": 2.72, "gap_is_direct": false, "least_direct_gap_eV": 2.78, "density_g_per_cm3": 4.86, "volume_Å3_per_atom": 31.4, "magnetic_order": "antiferromagnetic", "kind_of_order_is_decided_in_this_method": true, "net_moment_μB_per_formula_unit": 0.0, "dimensions_of_bonding": 3, "is_polar": false, "nearest_neighbours_Å": {"Mg–Se": 2.52, "Gd–Se": 2.91, "Cs–Se": 3.63}, "neighbours": {"Cs": "8 Se (2 at 3.63, 4 at 3.78 and 2 at 3.89 Å)", "Gd": "6 Se (4 at 2.91 and 2 at 2.93 Å) [GdSe₆ octahedron, angles 86 to 94°]", "Mg": "4 Se (2 at 2.52 and 2 at 2.60 Å) [MgSe₄ tetrahedron, angles 106 to 121°]", "Se1": "2 Mg at 2.60 Å (110° apart), 2 Gd at 2.93 Å and 2 Cs at 3.63 Å", "Se2": "1 Mg at 2.52 Å, 2 Gd at 2.91 Å and 3 Cs (2 at 3.78 and 1 at 3.89 Å)"}, "shortest_distances_of_other_pairs_Å": {"Gd–Mg": 3.58}, "lowest_mixture_of_other_formulas": [{"formula": "CsGdSe2", "space_group": "P6_3/mmc", "share_of_atoms": 0.667, "formation_energy_eV_per_atom": -2.014, "structure_is_by_analogy": true}, {"formula": "MgSe", "space_group": "Fm-3m", "share_of_atoms": 0.333, "formation_energy_eV_per_atom": -1.473, "structure_is_from": "the Materials Project"}], "energy_above_that_mixture_meV_per_atom": 14}, "structure": {"cell": {"a": 4.265, "b": 15.756, "c": 11.214}, "sites": [["Cs", "4c", 0, 0.2608, 0.25], ["Gd", "4a", 0, 0, 0], ["Mg", "4c", 0, 0.5408, 0.25], ["Se", "4c", 0, 0.9468, 0.25], ["Se", "8f", 0, 0.3804, 0.5539]], "relaxed_in": "r²SCAN+rVV10", "before_relaxation": {"source": "a calculated one from the Alexandria database", "space_group": "Cmcm", "cell": {"a": 4.321, "b": 16.248, "c": 11.325}, "sites": [["Cs", "4c", 0, 0.2574, 0.25], ["Gd", "4a", 0, 0, 0], ["Mg", "4c", 0, 0.5353, 0.25], ["Se", "4c", 0, 0.944, 0.25], ["Se", "8f", 0, 0.3848, 0.5562]]}}, "notes_on_the_results": {"notes": ["Through its 6 Se, Gd shares edges with 2 Gd and 4 Mg, and corners with 2 Gd (Gd–Se–Gd 147°). Through its 4 Se, Mg shares edges with 4 Gd, and corners with 2 Mg (Mg–Se–Mg 110°). That count leaves out Cs.", "The relaxed crystal is itself among the listed phases, one from OQMD."], "on_the_method": {"known_error": "On compounds with a large volume per atom in our tests, it missed measured formation enthalpies by 0.06 eV per atom and volumes by 1.7% on average. Its competing phases and elements may have used any of our builds. Put on one zero, their energies agreed within 0.13 meV per atom in nine of ten, but about one magnetic run in fifty ended in another state."}}, "run_times": {"relaxation_and_ground_state": ["The learned potential PET-OMat, first guess at the structure, which DFT may not use (12 atoms): 7 s on 4 vCPUs (Intel Xeon).", "r²SCAN+rVV10 single point, 10 runs (spin-polarised): from 12 s (12 atoms, 20 k-points, light settings) to 47 s (24 atoms, 10 k-points, light settings) on 4 vCPUs, summing to 3.8 min.", "r²SCAN+rVV10 single point, 6 runs (spin-polarised): from 7 s (24 atoms, 12 k-points, light settings) to 33 s (24 atoms, 72 k-points) on 16 vCPUs (AMD EPYC), summing to 84 s.", "r²SCAN+rVV10 relaxation (12 atoms, 24 k-points, spin-polarised, 6 steps): 19 s on 16 vCPUs (AMD EPYC).", "r²SCAN+rVV10 single point with band energies, 2 runs (24 atoms, 72 k-points, spin-polarised): 37 s (bands at 10 k-points) and 77 s (bands at 50 k-points) on 16 vCPUs (AMD EPYC).", "Together these used 73 vCPU-minutes."]}}